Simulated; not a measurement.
{"formula": "Sr2Ag5Zn4", "space_group": "Fmmm", "property": "orbital make-up of the electronic states", "method": {"name": "r²SCAN, with Löwdin's projections of the states", "program": "our DFT code", "known_error": "In our tests on 61 crystals, our DFT code and VASP agreed within 0.05 eV on a centre and 1 point on a share nine times in ten, but another choice of orbitals often changes a share by 10 to 60% of itself, and typically moves a centre by 0.1 eV, or by 0.3 for an early metal's d and 0.7 for a metal's p."}, "notes": ["Our DFT code projects the states on free atoms' orbitals, made orthogonal by Löwdin's method, and our own script averages over energy, so counts and shares are approximate.", "A shell's centre is the mean energy of the middle 80% of its filled states, over all its element's atoms, and its marks are the means around their 10% and 90% points. Its count includes its share of the bonds, so a formally empty shell has one too.", "In our tests against measurement (in arXiv:1505.05245 and arXiv:2007.11150), r²SCAN put the d states of Zn and Cd 1.6 to 3.2 eV too high.", "Energies are from the Fermi level, and states are counted down to −12 eV, or −17 for Zn 3d. A shell may have gaps between its marks, so its centre is a mean and needn't be a level. Weight in a distant band can pull a mark far out, and the centre too.", "Densities of states are of both spins, and are converged to about 5%, except beside narrow peaks and in dips. Those at the Fermi level are averaged over about 0.1 eV, so beside a steep edge they take in its tail.", "The empty d shell of Sr is projected on for the shares, and not for the counts.", "The d shell of Sr is wide enough to take in part of the neighbours' states, so its weight at the Fermi level can be too high."], "caution": "Some of these results are doubtful; see the notes after them.", "structure": {"cell": {"a": 5.91, "b": 9.788, "c": 16.219}, "sites": [["Sr", "8i", 0, 0, 0.3628], ["Ag", "4a", 0, 0, 0], ["Ag", "8e", 0.25, 0.25, 0], ["Ag", "8f", 0.25, 0.25, 0.25], ["Zn", "16m", 0, 0.1535, 0.1299]], "relaxed_in": "r²SCAN", "starting_structure": "a calculated one from the Alexandria database"}, "values": {"filled_shells": {"Ag 4d": {"electrons_per_atom": 9.9, "centre_eV": -5.12, "lower_mark_eV": -6.3, "upper_mark_eV": -4.3}, "Zn 3d": {"electrons_per_atom": 10.0, "centre_eV": -7.52, "lower_mark_eV": -7.7, "upper_mark_eV": -6.9}}, "states_at_the_fermi_level_per_eV_per_atom": 0.36, "mean_states_per_eV_per_atom_in_ranges_from_the_fermi_level": {"−1.5 to 0 eV": 0.35, "−0.3 to 0 eV": 0.36, "0 to 0.3 eV": 0.35, "0 to 1.5 eV": 0.41}, "shares_at_the_fermi_level_percent": {"Sr 4d": 28, "Ag 4d": 5, "the rest": 67}, "states_at_the_fermi_level_per_eV_per_atom_of_its_element": {"Sr 4d": 0.55, "Ag 4d": 0.04, "Zn 3d": 0.005}}, "ground_state": {"method": "r²SCAN", "program": "our DFT code", "energy_above_hull_meV_per_atom": 39, "magnetic_order": "none"}, "notes_on_the_results": {"notes": ["Within 1.5 eV of the Fermi level the density of states, per eV and atom and averaged over about 0.1 eV, is highest (0.47) at +1.40 eV. Within 1.5 eV of the Fermi level it is lowest (0.27) at −1.40 eV.", "The rest of the states lies in shells that aren't named, such as most elements' outer s, or in no orbital, as between the atoms. At the Fermi level it is so large that the named shells are a poor description. Most metals' empty p shells aren't projected on, so their neighbours' counts and shares take in part of that weight."]}, "run_times": {"this_property": ["Our DFT code, r²SCAN single point with density of states, 2 runs (11 atoms, 8×8×8 k-mesh, 14×14×14 k-mesh for the density of states): 51 to 55 s each on 16 vCPUs (AMD EPYC).", "Of these, the runs added for the analysis of the shells (methods run: r²SCAN) used 14 vCPU-minutes.", "Of these, the runs added for the analysis of the Fermi level (methods run: r²SCAN) used 15 vCPU-minutes.", "A calculation may also rest on runs that weren't added for it."]}}